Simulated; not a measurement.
{"formula": "Rb3Y2NpTe6", "space_group": "C2/m", "property": "magnetic ground state among collinear orders", "method": {"name": "r²SCAN+rVV10", "program": "dft", "known_error": "On compounds of Ce, Yb and the actinides in our tests, it told rightly whether a magnet has a net moment or is an antiferromagnet in 29 of 41, and gave moments to 30 of 43 that have no magnetic order."}, "notes": ["The moments are spins alone, and a site's is that within a sphere whose radius is about 0.4 of its atom's shortest bond.", "The values with spin–orbit coupling rest on a further run, with no atom moved and the spins started along c. All the others leave it out. A small change in an actinide's spin doesn't show that the coupling matters little.", "A partly filled 5f shell has several states in r²SCAN, and a calculation can end in one that is up to 0.1 eV per atom above the lowest, with another gap and another ranking of the magnetic orders.", "The moments on neptunium are the spins alone, without the orbital moment, which opposes the spin and is usually as large or larger. The real moments on neptunium, and their order, may be quite different, or they may vanish.", "With moments on an open 5f shell, the gap in r²SCAN+rVV10 was typically one to two thirds of HSE06's in our tests, both without spin–orbit coupling, which may narrow them.", "With spin–orbit coupling a gap in r²SCAN+rVV10 is usually too narrow, so it needn't be nearer the real one than the gap without."], "caution": "Some of these results are doubtful; see the notes after them.", "structure": {"cell": {"a": 7.859, "b": 13.571, "c": 8.826, "beta": 107.15}, "sites": [["Rb", "2a", 0, 0, 0], ["Rb", "4g", 0, 0.3352, 0], ["Y", "4h", 0, 0.1667, 0.5], ["Np", "2d", 0, 0.5, 0.5], ["Te", "4i", 0.2277, 0, 0.7028], ["Te", "8j", 0.2383, 0.3305, 0.7039]], "relaxed_in": "r²SCAN+rVV10", "starting_structure": "a calculated one from the Alexandria database"}, "values": {"magnetic_order": "ferromagnetic", "kind_of_order_is_decided_in_this_method": false, "net_moment_μB_per_formula_unit": 4.0, "magnetisation_T": 0.1, "site_moments_μB": {"Np": 3.85}, "with_spin_orbit": {"sizes_of_spin_moments_μB": {"Np": 3.7}, "net_spin_moment_μB_per_formula_unit": 3.88}, "without_it_on_the_same_k_points": {"sizes_of_spin_moments_μB": {"Np": 3.85}, "net_spin_moment_μB_per_formula_unit": 4.0}, "list_of_orders": [{"order": "spins opposed in none of the Np–Np pairs at 7.84 Å and all at 8.83 Å", "energy_meV_per_magnetic_atom": -211}, {"order": "spins opposed in half of the Np–Np pairs at 7.84 Å and none at 8.83 Å", "energy_meV_per_magnetic_atom": -2.5}, {"order": "spins opposed in all of the Np–Np pairs at 7.84 Å and all at 8.83 Å", "energy_meV_per_magnetic_atom": -1.6}, {"order": "spins opposed in half of the Np–Np pairs at 7.84 Å and all at 8.83 Å", "energy_meV_per_magnetic_atom": -1.5}, {"order": "parallel spins", "energy_meV_per_magnetic_atom": 0}]}, "ground_state": {"method": "r²SCAN+rVV10", "program": "dft", "energy_above_hull_meV_per_atom": 2}, "notes_on_the_results": {"notes": ["By their coarse meshes of k-points, the list's energies can be several meV off.", "The magnetic order is undecided, since the lowest states are too close to rank with confidence. One of them has opposed spins and no net moment, and the values are for another.", "This is the lowest state found from six collinear starts. The list's distances and energies, per Np, are from rougher runs with fewer k-points, on the structure relaxed from parallel spins. With the two compared states relaxed and with the full k-points, the best other state lies within 0.1 meV per Np of it. The gap depends on the order: in r²SCAN+rVV10 and on the same k-points, another state, with opposed spins and no net moment, has a gap that is 0.10 eV wider. The list leaves out further states, from +0.6 up.", "The rougher runs and the final ones disagree by far more than their k-points explain, so they probably reached different fillings of the orbitals. So the differences from parallel spins in the list aren't couplings of the spins, and the order is in doubt."]}}